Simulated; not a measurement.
{"formula": "Na3H2F", "space_group": "P-3m1", "property": "relaxed structure and formation energy", "method": {"name": "r²SCAN", "program": "dft", "known_error": "On compounds other than oxides and halides in our tests, it missed measured formation enthalpies by 0.06 eV per atom and volumes by 1.6% on average. Its competing phases and elements may have used any of our builds. Put on one zero, their energies agreed within 0.13 meV per atom in nine of ten, but about one magnetic run in fifty ended in another state."}, "notes": ["A learned potential took the relaxation's first steps, and DFT finished it. No distortion of lower symmetry was looked for, except any that an order of spins or orbitals brings, so the crystal may be unstable against one.", "The hull is built from a list of measured and predicted phases of these elements, in the same method. Most of those were relaxed by a learned potential and then loosely by DFT, which in a few left the potential's cell as it was.", "The formation energy leaves out zero-point energy, which matters with so much hydrogen.", "A label such as Na1 counts that element's sites, in the structure's order.", "The formation energy is relative to bcc Na, H₂ molecules and F₂ molecules.", "The gap in r²SCAN is typically 20 to 30% too narrow, by our tests."], "structure": {"cell": {"a": 3.333, "c": 8.168}, "sites": [["Na", "1a", 0, 0, 0], ["Na", "2d", "1/3", "2/3", 0.3393], ["H", "2d", "1/3", "2/3", 0.83], ["F", "1b", 0, 0, 0.5]], "relaxed_in": "r²SCAN", "before_relaxation": {"source": "a calculated one from the Open Quantum Materials Database", "space_group": "P-3m1", "cell": {"a": 3.304, "c": 8.092}, "sites": [["Na", "1a", 0, 0, 0], ["Na", "2d", "1/3", "2/3", 0.3357], ["H", "2d", "1/3", "2/3", 0.8318], ["F", "1b", 0, 0, 0.5]]}}, "values": {"formation_energy_eV_per_atom": -1.171, "energy_above_hull_meV_per_atom": 5, "cohesive_energy_eV_per_atom": 2.63, "band_gap_eV": 4.2, "gap_is_direct": false, "least_direct_gap_eV": 5.4, "density_g_per_cm3": 1.9, "volume_Å3_per_atom": 13.1, "magnetic_order": "none", "dimensions_of_bonding": 3, "is_polar": false, "nearest_neighbours_Å": {"Na–F": 2.33, "Na–H": 2.37}, "neighbours": {"Na1": "6 H at 2.37 Å [NaH₆ octahedron]", "Na2": "3 F at 2.33 Å and 3 H at 2.37 Å [NaF₃H₃ octahedron]", "H": "6 Na at 2.37 Å", "F": "6 Na at 2.33 Å"}, "shortest_distances_of_other_pairs_Å": {"Na–Na": 3.25}, "lowest_mixture_of_other_formulas": [{"formula": "NaH", "space_group": "Fm-3m", "share_of_atoms": 0.667, "formation_energy_eV_per_atom": -0.288, "structure_is_from": "the Materials Project"}, {"formula": "NaF", "space_group": "Fm-3m", "share_of_atoms": 0.333, "formation_energy_eV_per_atom": -2.951, "structure_is_from": "the Materials Project"}], "energy_above_that_mixture_meV_per_atom": 5}, "notes_on_the_results": {"notes": ["Through its 6 H, Na1 shares edges with 12 Na, and corners with 6 Na (Na–H–Na 180°). Through its 3 H and 3 F, Na2 shares edges with 12 Na, and corners with 6 Na (Na–F/H–Na 180°).", "Another structure of this formula, one from Alexandria in space group C2/c, lies 2 meV per atom above the crystal, which counts as a tie, and has nearly the same volume.", "No moments survive from a start with parallel spins.", "The band gap is indirect, from a point near k = (0.29, 0.31, 0.44) to Γ. The least direct gap lies at a point near k = (0, 0.49, 0.18). Here k is in the reciprocal axes of the conventional cell."]}, "run_times": {"relaxation_and_ground_state": ["The learned potential PET-MAD, first guess at the structure, which DFT may not use (6 atoms): 8 s on 4 vCPUs (Intel Xeon).", "r²SCAN single point, 2 runs (6 atoms): 3 s (605 k-points) and 6 s (144 k-points, spin-polarised) on 4 vCPUs.", "r²SCAN relaxation (6 atoms, 144 k-points, 7 steps): 8 s on 4 vCPUs (Intel Xeon).", "r²SCAN single point with band energies, 3 runs (6 atoms, 144 k-points): from 2 s (bands at 23 k-points) to 6 s (bands at 70 k-points) on 4 vCPUs, summing to 13 s.", "Together these used 2.5 vCPU-minutes."]}}